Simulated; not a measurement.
{"material": "amorphous C₂₈N₂₈Si₂₆H₁₈ at 2.897 g/cm³", "family": "covalent amorphous films", "design": {"base": "C", "second": "N", "second_percent": 28, "third": "H", "third_percent": 18, "fourth": "Si", "fourth_percent": 26, "packing": 102}, "nominal_atomic_percent": {"C": 28.0, "H": 18.0, "N": 28.0, "Si": 26.0}, "method": "One cell of this glass, which learned potentials quenched from the melt and DFT then relaxed. One cell's values scatter about the glass's. Springs hindered gas molecules from forming while it was hot, and where there is Si they also hinder any O from bonding to C or H. The density is an input. So fast a quench leaves far more dangling bonds than a real film has, and the composition may really crystallise or unmix. VASP then calculated the cells in r²SCAN+rVV10 at one k-point, without spin. A cell counts as relaxed if no force is over 0.15 eV/Å. A learned potential proposes how the ions follow a strain or a field, and directions in which it slides are pinned. That can leave one cell's modulus a fifth too high. The moduli are Voigt's averages, an upper bound. Neighbours are counted within 0.4 Å of the sum of their covalent radii but not across four-membered rings, and their means are over the atoms other than hydrogen. The mean bond length averages each kind of bond's median, and leaves out bonds to hydrogen. The formation energy is from the elements' crystals and molecules, whose runs had their own cutoff and k-meshes, with no correction. The electrons' responses are plain r²SCAN's. The spectrum is of independent electrons on a finer mesh, with the empty bands raised by HSE06's shift. The index is at 633 nm, from ε∞ in a finite field, with that spectrum's dispersion. A defect's absorption can pull a cell's index below √ε∞.", "check_against_measurements": {"summary": "Against measurements on deposited films, at their measured densities, this method's mean error, and its root-mean-square error in a change, were: Young's modulus 15% high and 31% (9 cases, and 4 with no value); index 31% high and 76% (10 cases, and 7 with no value); dielectric constant κ 4% low and 23% (13 cases, and 1 with no value). Over amorphous materials of all sorts, they were 1% high and 2% for 50 bond lengths, and 1% high and 13% for 53 coordination numbers. The index did no better than predicting no change. No formation energy or thermal conductivity was compared.", "properties": {"Young's modulus": {"bar": "missed, with an error in a change of 31%, against a bar of 22% and 143% for predicting no change", "least_change_taken_as_resolved": "37%"}, "dielectric constant κ": {"bar": "missed, with an error in a change of 23%, against a bar of 15% and 40% for predicting no change", "least_change_taken_as_resolved": "27%"}, "mean bond length": {"bar": "missed, with an error in a change of 2.7% among films, against a bar of 2% and 22% for predicting no change", "least_change_taken_as_resolved": "4%"}, "mean coordination number": {"bar": "missed, with an error in a change of 13% (15% among films), against a bar of 10% and 69% for predicting no change", "least_change_taken_as_resolved": "17%"}}, "failed": {"refractive index": "an error in a change of 76%, against a bar of 3.5% and 18% for predicting no change"}}, "atoms_in_the_cell": {"C": 32, "H": 20, "N": 32, "Si": 29}, "density_g_per_cm3": 2.897, "youngs_modulus_gpa": 252.139, "mean_coordination": 3.484, "mean_bond_length_angstrom": 1.686, "formation_energy_ev_per_atom": -0.327, "pressure_gpa": 8.755, "bulk_modulus_gpa": 183.296, "shear_modulus_gpa": 99.21, "failures": [], "structure_from_the_learned_potential": {"cubic_cell_side_angstrom": 9.85, "positions_angstrom": {"C": [[7.125, 7.531, 6.362], [2.47, 6.225, 2.092], [0.239, 2.15, 1.102], [8.295, 6.658, 6.653], [2.134, 2.755, 5.381], [3.083, 2.299, 6.402], [1.078, 5.569, 4.614], [4.494, 2.907, 3.121], [1.29, 7.005, 2.633], [0.639, 3.171, 0.182], [2.338, 1.798, 2.589], [9.604, 7.454, 7.082], [2.396, 5.092, 4.564], [5.208, 4.657, 4.886], [4.267, 3.763, 4.431], [8.776, 6.171, 5.255], [3.181, 2.811, 2.413], [9.614, 8.993, 6.774], [2.879, 3.885, 4.795], [0.745, 6.73, 3.83], [9.837, 5.151, 5.287], [6.455, 4.363, 4.219], [2.028, 4.971, 1.926], [3.268, 2.809, 7.615], [0.821, 2.012, 2.431], [6.076, 7.074, 5.446], [2.17, 3.239, 0.199], [5.181, 5.746, 5.904], [0.38, 7.945, 5.842], [7.534, 3.794, 4.794], [9.487, 7.366, 4.612], [2.801, 3.847, 1.426]], "H": [[6.582, 6.664, 4.573], [5.642, 5.383, 6.827], [7.014, 8.898, 3.616], [8.802, 5.192, 3.083], [3.101, 5.806, 4.185], [3.74, 1.535, 5.986], [1.954, 1.956, 4.671], [1.005, 4.768, 2.199], [9.775, 4.275, 5.896], [1.19, 3.084, 5.779], [6.0, 7.018, 3.086], [2.445, 6.007, 6.813], [8.835, 8.073, 4.102], [3.736, 4.248, 1.127], [7.941, 5.884, 4.65], [7.687, 3.89, 5.857], [0.329, 4.184, 0.495], [2.523, 2.207, 0.118], [0.635, 2.928, 3.039], [8.7, 4.382, 1.647]], "N": [[4.686, 7.606, 0.419], [1.948, 7.295, 9.228], [5.428, 2.943, 0.04], [8.695, 0.103, 2.068], [6.792, 8.765, 8.875], [5.263, 9.652, 6.425], [5.775, 0.404, 1.637], [9.009, 1.258, 4.582], [2.365, 9.64, 6.947], [7.759, 1.454, 9.578], [7.534, 0.879, 6.897], [1.099, 4.789, 7.956], [3.3, 7.789, 5.152], [3.879, 5.24, 8.992], [0.465, 7.668, 1.665], [6.511, 5.769, 9.043], [7.404, 7.602, 1.311], [0.189, 1.721, 7.417], [4.182, 7.658, 7.675], [5.353, 5.234, 1.56], [4.16, 9.833, 3.861], [6.388, 1.37, 4.451], [9.11, 6.181, 9.395], [4.265, 0.418, 8.99], [2.84, 9.176, 1.408], [7.194, 2.741, 2.223], [8.675, 5.29, 2.088], [5.099, 7.491, 3.072], [0.515, 9.643, 9.488], [5.849, 2.437, 7.398], [8.304, 3.742, 8.003], [1.385, 9.537, 3.98]], "Si": [[5.163, 1.205, 3.319], [2.704, 0.093, 2.984], [4.631, 2.097, 8.556], [6.458, 7.415, 9.716], [7.984, 5.479, 8.241], [9.068, 0.782, 6.219], [0.917, 0.155, 7.835], [3.596, 6.913, 9.033], [2.6, 4.173, 8.537], [0.649, 6.452, 8.416], [7.246, 9.055, 2.177], [7.435, 2.224, 8.071], [7.756, 2.274, 3.881], [1.929, 8.734, 5.454], [0.045, 0.573, 3.319], [5.355, 4.718, 9.758], [3.662, 6.644, 6.36], [9.176, 0.769, 0.516], [8.9, 6.703, 1.182], [6.596, 1.894, 0.875], [5.936, 3.957, 2.566], [1.454, 8.501, 0.533], [6.777, 9.002, 7.27], [0.121, 3.304, 8.239], [4.81, 8.322, 4.578], [4.405, 9.41, 0.637], [6.038, 1.3, 6.098], [4.304, 6.6, 1.913], [3.955, 9.337, 7.511]]}}, "structure_relaxed_by_dft": {"cubic_cell_side_angstrom": 9.85, "positions_angstrom": {"C": [[7.125, 7.567, 6.345], [2.427, 6.193, 2.079], [0.091, 2.344, 1.225], [8.303, 6.676, 6.657], [2.158, 2.733, 5.371], [3.103, 2.291, 6.41], [1.048, 5.547, 4.616], [4.496, 2.926, 3.142], [1.253, 6.98, 2.618], [0.618, 3.249, 0.202], [2.41, 1.763, 2.533], [9.598, 7.488, 7.062], [2.366, 5.073, 4.562], [5.22, 4.677, 4.885], [4.273, 3.794, 4.42], [8.762, 6.175, 5.276], [3.223, 2.802, 2.391], [9.641, 9.005, 6.778], [2.883, 3.876, 4.794], [0.717, 6.712, 3.822], [9.805, 5.134, 5.289], [6.474, 4.381, 4.227], [2.015, 4.927, 1.926], [3.271, 2.83, 7.609], [0.902, 2.006, 2.433], [6.104, 7.093, 5.415], [2.137, 3.23, 0.19], [5.208, 5.759, 5.9], [0.379, 7.95, 5.814], [7.567, 3.805, 4.772], [9.467, 7.365, 4.605], [2.798, 3.821, 1.414]], "H": [[6.585, 6.659, 4.521], [5.708, 5.409, 6.81], [7.002, 8.904, 3.59], [8.565, 5.218, 3.048], [3.056, 5.793, 4.164], [3.761, 1.518, 6.013], [2.0, 1.925, 4.664], [0.993, 4.692, 2.195], [9.739, 4.252, 5.892], [1.206, 3.045, 5.767], [5.985, 7.039, 3.02], [2.464, 5.981, 6.811], [8.794, 8.05, 4.088], [3.719, 4.243, 1.1], [7.907, 5.89, 4.693], [7.714, 3.841, 5.849], [0.35, 4.314, 0.343], [2.439, 2.178, 0.112], [0.8, 2.802, 3.204], [8.917, 4.305, 1.71]], "N": [[4.679, 7.593, 0.417], [1.933, 7.317, 9.23], [5.426, 2.943, 0.045], [8.722, 0.113, 2.059], [6.726, 8.821, 8.919], [5.261, 9.672, 6.469], [5.76, 0.399, 1.63], [9.009, 1.247, 4.569], [2.367, 9.641, 6.949], [7.747, 1.454, 9.583], [7.546, 0.892, 6.909], [1.089, 4.82, 7.949], [3.295, 7.775, 5.165], [3.871, 5.238, 8.988], [0.446, 7.664, 1.659], [6.51, 5.777, 9.039], [7.4, 7.586, 1.315], [0.191, 1.728, 7.404], [4.168, 7.664, 7.691], [5.351, 5.223, 1.545], [4.207, 9.813, 3.883], [6.39, 1.376, 4.479], [9.101, 6.22, 9.373], [4.221, 0.43, 9.008], [2.852, 9.137, 1.423], [7.124, 2.698, 2.251], [8.634, 5.236, 2.039], [5.044, 7.418, 3.076], [0.545, 9.708, 9.512], [5.843, 2.44, 7.409], [8.286, 3.75, 8.007], [1.416, 9.547, 3.991]], "Si": [[5.18, 1.211, 3.322], [2.75, 0.069, 2.995], [4.63, 2.103, 8.566], [6.452, 7.422, 9.707], [7.981, 5.496, 8.211], [9.064, 0.77, 6.209], [0.925, 0.174, 7.849], [3.577, 6.913, 9.038], [2.578, 4.174, 8.54], [0.639, 6.48, 8.395], [7.292, 9.061, 2.158], [7.436, 2.232, 8.085], [7.758, 2.274, 3.872], [1.934, 8.736, 5.462], [0.075, 0.589, 3.302], [5.359, 4.718, 9.741], [3.685, 6.642, 6.378], [9.226, 0.915, 0.557], [8.889, 6.67, 1.168], [6.587, 1.886, 0.875], [5.938, 3.96, 2.564], [1.437, 8.524, 0.538], [6.765, 8.978, 7.287], [0.099, 3.314, 8.262], [4.808, 8.276, 4.556], [4.412, 9.398, 0.635], [6.05, 1.287, 6.12], [4.27, 6.566, 1.893], [3.955, 9.339, 7.522]]}}, "run_times": ["melt and quenches on learned NEPs in LAMMPS, and an anneal on PET-MAD-S 1.6, 6 runs (112 to 114 atoms): 3,433 to 6,088 s each on 4 vCPUs (AMD EPYC, Intel Xeon).", "r²SCAN+rVV10 relaxation in VASP, 6 runs (112 to 114 atoms): 301 to 3,760 s each on 16 vCPUs (AMD EPYC, Intel Xeon).", "r²SCAN response to a field in VASP, with no result, 2 runs: 78 to 3,556 s each on 16 vCPUs (AMD EPYC).", "r²SCAN+rVV10 elastic constants in VASP, 6 runs (112 to 114 atoms): 690 to 1,161 s each on 16 vCPUs (AMD EPYC, Intel Xeon).", "HSE06 levels in VASP, 4 runs (112 to 114 atoms): 74 to 1,161 s each on 16 vCPUs (AMD EPYC, Intel Xeon).", "r²SCAN optical spectrum in VASP, 4 runs (112 to 114 atoms): 286 to 527 s each on 16 vCPUs (AMD EPYC, Intel Xeon).", "r²SCAN response to a field in VASP, 2 runs (112 to 113 atoms): 1,001 to 1,633 s each on 16 vCPUs (Intel Xeon).", "r²SCAN+rVV10 force constants in VASP, 2 runs (112 to 113 atoms): 536 to 846 s each on 16 vCPUs (AMD EPYC, Intel Xeon)."]}